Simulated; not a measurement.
{"formula": "LaScTeO6", "space_group": "P-31c", "property": "surface energy and band edges", "of": {"face": "(0 0 0 1)", "termination": "half a plane of La, with 3 O at 1.47 Å beneath it as cut"}, "method": {"name": "r²SCAN on a slab", "program": "dft"}, "notes": ["The cut leaves half of one plane on each side, and a face that ends in a whole plane can have very different values.", "The cut breaks 12.1 La–O (2.46 Å) bonds per nm², for the two new faces together.", "The slab is bare and stoichiometric. A learned potential (PET-OMat) chose its cut and starting positions, from which r²SCAN relaxed it.", "The values leave out spin–orbit coupling.", "The remaining notes are on the crystal's structure and ground state.", "The gap in r²SCAN is typically 20 to 30% too narrow, by our tests."], "caution": "Some of these results are doubtful; see the notes after them.", "structure": {"cell": {"a": 5.348, "c": 10.247}, "sites": [["La", "2b", 0, 0, 0], ["Sc", "2c", "1/3", "2/3", 0.25], ["Te", "2d", "2/3", "1/3", 0.25], ["O", "12i", 0.0249, 0.3809, 0.6437]], "relaxed_in": "r²SCAN", "starting_structure": "a calculated one from the Alexandria database", "slab": {"atoms": 72, "thickness_A": 20.5, "surface_cell": {"a": 5.35, "b": 9.26, "gamma": 90.0}}}, "values": {"surface_energy_J_per_m2": null, "ionisation_energy_eV": null, "electron_affinity_eV": null}, "ground_state": {"method": "r²SCAN", "program": "dft", "energy_above_hull_meV_per_atom": 7, "magnetic_order": "none"}, "notes_on_the_results": {"notes": ["More than 3.5 Å below the face, neighbouring atoms move 0.5 Å against each other as the slab relaxes, so it may no longer be a piece of this crystal. So its figures are unreliable, and none is given as a value."], "on_the_method": {"known_error": "None applies, since it gives no value."}}, "run_times": {"this_property": ["The learned potential PET-OMat, first guess at the structure, which DFT may not use (18 atoms): 6 s on 4 vCPUs (AMD EPYC).", "The learned potential PET-OMat, screening and relaxations of candidate slabs, 3 runs (at most 128 atoms): from 2.9 min (1 face) to 10 min (13 faces) on 16 vCPUs (AMD EPYC), summing to 18 min.", "r²SCAN relaxation in a fixed cell, 5 runs (6 k-points, cell with vacuum): from 19 s (54 atoms, 6 steps) to 57 s (90 atoms, 7 steps) on 16 vCPUs (AMD EPYC), summing to 3.2 min.", "r²SCAN single point, 8 runs: from 10 s (54 atoms, 3 k-points, cell with vacuum) to 45 s (90 atoms, 8 k-points, cell with vacuum) on 16 vCPUs (AMD EPYC), summing to 3.0 min.", "r²SCAN single point, 2 runs (18 atoms): 16 s (56 k-points) and 16 s (48 k-points) on 4 vCPUs (AMD EPYC).", "r²SCAN single point with band energies, 2 runs (90 atoms, 8 k-points, bands at 22 k-points, cell with vacuum): 78 to 97 s each on 16 vCPUs (AMD EPYC).", "r²SCAN single point with band energies (18 atoms, 32 k-points, bands at 1 k-point): 9 s on 4 vCPUs (AMD EPYC).", "HSE06 single point (18 atoms, 32 k-points): 12 s on 16 vCPUs (AMD EPYC).", "HSE06 single point, 2 runs (54 atoms, cell with vacuum): 75 s (3 k-points) and 84 s (6 k-points) on 16 vCPUs (AMD EPYC).", "Together these used 8.1 vCPU-hours.", "These runs were for 3 cuts of its faces together."]}}